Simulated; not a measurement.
{"formula": "Ba11Sb10", "space_group": "Immm", "property": "Bader charges", "method": {"name": "r²SCAN+rVV10, with Bader's analysis of the density", "program": "our DFT code", "known_error": "In our tests on over 100 crystals, our DFT code's and VASP's mean charges of an element differed by 0.01 e in the median, and by about 0.3 e at most, in perchlorates, where our DFT code's match a calculation with all the electrons."}, "notes": ["Sites are numbered by element in the order of the structure's list, and are given only where an element's atoms differ by 0.05 e or more.", "A Bader charge is not an oxidation state: in a salt it's usually smaller, and in an alloy it also counts how the atoms share the space.", "Our own script averages the atoms' charges, and gives any maximum of the density on a bond between two like atoms of a non-metal or metalloid to those atoms.", "Electrons between the atoms, as in an electride, count as an atom's unless the density has a maximum there.", "The values leave out spin–orbit coupling."], "caution": "The crystal's structure or ground state is in some doubt; see the notes after the results.", "values": {"mean_charges_e": {"Ba": 1.26, "Sb": -1.39}, "charges_of_unlike_sites_e": {"Sb1": -1.32, "Sb2": -1.79, "Sb3": -1.91, "Sb4": -1.8, "Sb5": -0.91, "Sb6": -1.31}, "mean_basin_volumes_Å3": {"Ba": 30.7, "Sb": 48.7}}, "structure": {"cell": {"a": 12.705, "b": 13.221, "c": 19.621}, "sites": [["Ba", "4i", 0, 0, 0.3513], ["Ba", "8l", 0, 0.2523, 0.1863], ["Ba", "8l", 0, 0.3225, 0.3892], ["Ba", "8m", 0.2499, 0, 0.196], ["Ba", "8m", 0.3269, 0, 0.4009], ["Ba", "8n", 0.1745, 0.1642, 0], ["Sb", "4e", 0.3861, 0, 0], ["Sb", "4g", 0, 0.348, 0], ["Sb", "4i", 0, 0, 0.1142], ["Sb", "4j", 0.5, 0, 0.2557], ["Sb", "8n", 0.3908, 0.3696, 0], ["Sb", "16o", 0.2142, 0.2111, 0.3152]], "relaxed_in": "r²SCAN+rVV10", "starting_structure": "a measured one from the Crystallography Open Database"}, "ground_state": {"method": "r²SCAN+rVV10", "program": "our DFT code", "energy_above_hull_meV_per_atom": 0, "magnetic_order": "none"}, "notes_on_the_results": {"notes": ["The remaining notes are on the crystal's structure and ground state.", "The ground state's bands, in r²SCAN+rVV10, touch or overlap only slightly, and that functional can close a real gap."]}, "run_times": {"this_property": ["Our DFT code, r²SCAN+rVV10 single point with Bader charges (42 atoms, 3×3×3 k-mesh): 66 s on 16 vCPUs (AMD EPYC)."]}}